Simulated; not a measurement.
{"material": "amorphous Y₀.₆Zr₀.₄O₁.₇ on InGaP₂", "family": "amorphous insulators on silicon, germanium and other cubic channels", "design": {"channel": "InGaP2", "host": "Y", "guest": "Zr", "share": 0.4, "nitrogen": 0}, "what": "one cell of amorphous Y₀.₆Zr₀.₄O₁.₇", "formula": "Y22Zr15O63", "method": "Quenched from the melt with the learned potential PET-MAD, which also gave the vibrations, and relaxed with its cell in r²SCAN (our DFT code). The gap with vibrations is from one snapshot, so its difference from the gap at rest is noisy. A gap is at Γ. It passes over one filled level for every 20 anions, and up to as many empty ones that are spread over fewer than ten atoms. The optical permittivity is from r²SCAN in VASP.", "check_against_measurements": {"summary": "This method failed its check, against internal photoemission from one group on 12 channels and photoemission from seven groups on silicon. Between channels, a change in the insulator's conduction edge over the channel's valence edge was 0.68 eV off (root mean square), where 0.5 was allowed and predicting no change gives 0.70. A change of insulator was 0.69 eV off for electrons, against 0.64, and 0.87 for holes, against 0.92. Without silica, both were about twice as far off as predicting no change. Against internal photoemission, the conduction edges of insulators other than silica lay 0.5 eV too low on silicon, on average, and 0.5 eV too high on germanium. Barriers for holes were 0.7 eV too high on average, and Al₂O₃'s and HfO₂'s on silicon 0.9 to 2.3 eV too high. Nine of the alloy channels weren't compared, SiGe among them. The channel's gap, which the barrier for electrons subtracts, is unchecked, as are the density, the permittivity and the bonds.", "properties": {}}, "caveats": ["By our own rule, a cell is partly crystallised if its cations' strongest Bragg peak is over half a perfect crystal's. Glassy ones have 0.15 to 0.4 of it, and some lie between.", "The hybrid's gaps of these glasses can miss those of real films by about 2 eV either way. Silica's is 9.9 eV against a measured 8.9 (Afanas'ev and Stesmans, 2000)."], "quench_ps": 14.1, "partly_crystallised": false, "density_g_cm3": 5.184, "optical_permittivity_zz": 4.042, "gap_ev": {"r2scan": 4.305, "hse06": 5.349, "dielectric_dependent_pbe0": 6.084, "dielectric_dependent_pbe0_with_vibrations": 5.942}, "cations": {"Y": {"anions_around": 6.591, "median_bond_angstrom": 2.305}, "Zr": {"anions_around": 6.4, "median_bond_angstrom": 2.129}}, "largest_force_left_ev_angstrom": 0.023, "structure_from_learned_potential": {"lattice_angstrom": [[11.186, 0.0, 0.0], [0.0, 11.186, 0.0], [0.0, 0.0, 11.186]], "sites_fractional": [["Y", 0.9748, 0.3171, 0.2797], ["O", 0.6275, 0.744, 0.3055], ["O", 0.0118, 0.501, 0.3833], ["Zr", 0.7486, 0.7685, 0.1648], ["Y", 0.0467, 0.8985, 0.8792], ["Zr", 0.8554, 0.5884, 0.4116], ["Zr", 0.4685, 0.8396, 0.2793], ["Y", 0.7429, 0.9966, 0.7731], ["O", 0.0916, 0.7515, 0.0185], ["O", 0.4172, 0.1346, 0.0585], ["O", 0.6225, 0.2396, 0.4214], ["Y", 0.0142, 0.1147, 0.5703], ["O", 0.6327, 0.1823, 0.1729], ["O", 0.8385, 0.7502, 0.4941], ["O", 0.5304, 0.9829, 0.3763], ["Zr", 0.4779, 0.1111, 0.2241], ["Y", 0.304, 0.2998, 0.0481], ["O", 0.1737, 0.687, 0.2391], ["Y", 0.7875, 0.064, 0.0985], ["Zr", 0.2516, 0.635, 0.7674], ["O", 0.0897, 0.2603, 0.6954], ["O", 0.8289, 0.6288, 0.0507], ["O", 0.1307, 0.9877, 0.4659], ["O", 0.6326, 0.8297, 0.8036], ["Zr", 0.3468, 0.5778, 0.2028], ["Y", 0.2176, 0.8871, 0.6163], ["O", 0.8746, 0.0046, 0.4837], ["O", 0.407, 0.2768, 0.8558], ["Zr", 0.6124, 0.3642, 0.2733], ["Y", 0.5072, 0.883, 0.964], ["Y", 0.2611, 0.1703, 0.7587], ["O", 0.463, 0.4381, 0.4532], ["Zr", 0.0863, 0.103, 0.0734], ["O", 0.4353, 0.2992, 0.2373], ["Y", 0.5032, 0.5647, 0.9649], ["Y", 0.5757, 0.2235, 0.9626], ["O", 0.3602, 0.0082, 0.668], ["Y", 0.4732, 0.3968, 0.6589], ["O", 0.3781, 0.7572, 0.1256], ["O", 0.6454, 0.5849, 0.8322], ["Y", 0.974, 0.8747, 0.3726], ["O", 0.6549, 0.0481, 0.5982], ["O", 0.8563, 0.1446, 0.7002], ["O", 0.6648, 0.3258, 0.6705], ["O", 0.1348, 0.7794, 0.7571], ["Zr", 0.549, 0.6064, 0.4313], ["Y", 0.9531, 0.2307, 0.847], ["O", 0.8782, 0.8514, 0.7836], ["O", 0.9527, 0.0576, 0.9556], ["O", 0.9472, 0.1477, 0.185], ["O", 0.3594, 0.1454, 0.3804], ["O", 0.8798, 0.5261, 0.5852], ["Zr", 0.7636, 0.7296, 0.8963], ["O", 0.0847, 0.7567, 0.4997], ["O", 0.5977, 0.5549, 0.6069], ["Zr", 0.318, 0.3335, 0.4105], ["Y", 0.9674, 0.7069, 0.6595], ["O", 0.2511, 0.461, 0.2942], ["O", 0.1134, 0.02, 0.7234], ["O", 0.0939, 0.9564, 0.2213], ["O", 0.4021, 0.5303, 0.7792], ["O", 0.8631, 0.6235, 0.7964], ["O", 0.7975, 0.9171, 0.2628], ["O", 0.3908, 0.7462, 0.8638], ["O", 0.8565, 0.3962, 0.8306], ["O", 0.5545, 0.936, 0.1499], ["Y", 0.4711, 0.0901, 0.5372], ["O", 0.6258, 0.0414, 0.9188], ["Y", 0.2044, 0.6184, 0.4385], ["Y", 0.7025, 0.8991, 0.4506], ["O", 0.1065, 0.5555, 0.699], ["Y", 0.0516, 0.4067, 0.5768], ["O", 0.3268, 0.5003, 0.0415], ["Y", 0.8041, 0.4164, 0.0335], ["O", 0.5165, 0.5315, 0.2376], ["O", 0.613, 0.724, 0.0285], ["O", 0.1493, 0.2199, 0.9433], ["Zr", 0.209, 0.8377, 0.1287], ["O", 0.3245, 0.9575, 0.2484], ["O", 0.8974, 0.6985, 0.2654], ["Zr", 0.1988, 0.0807, 0.3294], ["O", 0.3161, 0.7011, 0.6159], ["O", 0.7871, 0.3678, 0.227], ["O", 0.8999, 0.2754, 0.4886], ["O", 0.366, 0.2491, 0.5934], ["O", 0.1332, 0.2343, 0.4201], ["O", 0.5575, 0.7729, 0.5218], ["O", 0.6027, 0.4089, 0.0364], ["Y", 0.5151, 0.7099, 0.7016], ["O", 0.2348, 0.4468, 0.5272], ["O", 0.3848, 0.6867, 0.3635], ["Y", 0.0171, 0.6087, 0.1339], ["O", 0.7997, 0.8702, 0.0214], ["O", 0.1938, 0.9694, 0.0018], ["O", 0.783, 0.2267, 0.9762], ["Zr", 0.7581, 0.491, 0.7198], ["O", 0.6984, 0.5107, 0.3848], ["O", 0.1919, 0.2009, 0.1871], ["Zr", 0.7448, 0.212, 0.5527], ["O", 0.9956, 0.4209, 0.1103]]}, "structure_after_r2scan": {"lattice_angstrom": [[11.24, -0.022, -0.297], [-0.022, 11.385, 0.291], [-0.297, 0.291, 10.86]], "sites_fractional": [["Y", 0.9715, 0.3134, 0.2785], ["O", 0.6278, 0.7357, 0.2961], ["O", 0.9937, 0.501, 0.3643], ["Zr", 0.7484, 0.7733, 0.1639], ["Y", 0.0465, 0.8958, 0.8864], ["Zr", 0.8506, 0.592, 0.4091], ["Zr", 0.4648, 0.837, 0.3015], ["Y", 0.752, 0.9975, 0.7906], ["O", 0.0751, 0.7576, 0.0421], ["O", 0.41, 0.1515, 0.0538], ["O", 0.6222, 0.2366, 0.412], ["Y", 0.0132, 0.1167, 0.5742], ["O", 0.6364, 0.1745, 0.1665], ["O", 0.8361, 0.7489, 0.4985], ["O", 0.5355, 0.9869, 0.3814], ["Zr", 0.4871, 0.1113, 0.2248], ["Y", 0.2967, 0.3123, 0.0669], ["O", 0.1761, 0.6719, 0.2546], ["Y", 0.7925, 0.0688, 0.0984], ["Zr", 0.2644, 0.6283, 0.8], ["O", 0.0941, 0.2618, 0.6938], ["O", 0.8233, 0.6298, 0.0581], ["O", 0.1233, 0.9891, 0.4826], ["O", 0.6347, 0.8296, 0.7915], ["Zr", 0.3306, 0.583, 0.1903], ["Y", 0.2205, 0.8899, 0.6379], ["O", 0.8748, 0.0047, 0.4866], ["O", 0.4182, 0.2863, 0.8318], ["Zr", 0.6131, 0.3664, 0.2534], ["Y", 0.5032, 0.882, 0.9609], ["Y", 0.2663, 0.1729, 0.7633], ["O", 0.4627, 0.4363, 0.4422], ["Zr", 0.09, 0.1001, 0.0748], ["O", 0.4394, 0.2952, 0.2339], ["Y", 0.5128, 0.5662, 0.9779], ["Y", 0.5709, 0.2211, 0.9562], ["O", 0.3635, 0.0136, 0.6833], ["Y", 0.4734, 0.3945, 0.6581], ["O", 0.3647, 0.7647, 0.1305], ["O", 0.6541, 0.5744, 0.8427], ["Y", 0.9693, 0.8796, 0.3799], ["O", 0.6611, 0.0527, 0.604], ["O", 0.8606, 0.144, 0.7026], ["O", 0.6676, 0.3315, 0.6648], ["O", 0.1405, 0.7695, 0.7799], ["Zr", 0.5525, 0.5968, 0.4177], ["Y", 0.9562, 0.2357, 0.8472], ["O", 0.8814, 0.8469, 0.7835], ["O", 0.9502, 0.0559, 0.953], ["O", 0.9532, 0.1503, 0.1807], ["O", 0.3625, 0.1386, 0.3787], ["O", 0.8903, 0.5253, 0.585], ["Zr", 0.7649, 0.7279, 0.8927], ["O", 0.0849, 0.762, 0.5063], ["O", 0.604, 0.5608, 0.6002], ["Zr", 0.3194, 0.3282, 0.3941], ["Y", 0.9782, 0.7013, 0.6655], ["O", 0.2517, 0.4286, 0.2349], ["O", 0.1189, 0.02, 0.7369], ["O", 0.0874, 0.9605, 0.229], ["O", 0.413, 0.5369, 0.7673], ["O", 0.8632, 0.623, 0.7964], ["O", 0.7885, 0.9213, 0.2627], ["O", 0.4011, 0.7429, 0.8625], ["O", 0.8648, 0.3984, 0.8259], ["O", 0.5201, 0.9411, 0.1537], ["Y", 0.4747, 0.0907, 0.5461], ["O", 0.6165, 0.0415, 0.9166], ["Y", 0.2206, 0.6375, 0.4678], ["Y", 0.7071, 0.9048, 0.4594], ["O", 0.1324, 0.5583, 0.6828], ["Y", 0.059, 0.4089, 0.5666], ["O", 0.3105, 0.5348, 0.0026], ["Y", 0.8036, 0.4167, 0.0229], ["O", 0.5033, 0.533, 0.2063], ["O", 0.6125, 0.7288, 0.0277], ["O", 0.1513, 0.2228, 0.9456], ["Zr", 0.2003, 0.8366, 0.1521], ["O", 0.3032, 0.9179, 0.3074], ["O", 0.9007, 0.7114, 0.27], ["Zr", 0.1997, 0.0729, 0.3432], ["O", 0.3185, 0.7176, 0.6262], ["O", 0.7864, 0.3578, 0.2193], ["O", 0.9004, 0.2774, 0.4869], ["O", 0.3672, 0.25, 0.5837], ["O", 0.1336, 0.2282, 0.4186], ["O", 0.542, 0.7746, 0.4974], ["O", 0.6012, 0.399, 0.047], ["Y", 0.5123, 0.7093, 0.6912], ["O", 0.231, 0.4475, 0.4907], ["O", 0.3874, 0.6655, 0.3597], ["Y", 0.0113, 0.6016, 0.1535], ["O", 0.7913, 0.8769, 0.0119], ["O", 0.1941, 0.9666, 0.0151], ["O", 0.7796, 0.2288, 0.9668], ["Zr", 0.7604, 0.4964, 0.7144], ["O", 0.6995, 0.5054, 0.3692], ["O", 0.201, 0.1884, 0.1908], ["Zr", 0.7448, 0.2182, 0.5533], ["O", 0.9891, 0.4213, 0.1029]]}, "run_times": ["r²SCAN and HSE06 on the channel's crystal in our DFT code (8 atoms): 85 s on 16 vCPUs (Intel Xeon).", "melt, quench and vibrations of the glass with PET-MAD, 6 runs (100 atoms): 1,414 to 1,990 s each on 4 vCPUs (AMD EPYC).", "r²SCAN relaxation of the glass in our DFT code, 6 runs (100 atoms): 198 to 527 s each on 16 vCPUs (AMD EPYC, Intel Xeon).", "levels of the glass in our DFT code, once with HSE06 and twice with dielectric-dependent PBE0, 6 runs (100 atoms): 188 to 588 s each on 16 vCPUs (AMD EPYC, Intel Xeon).", "melt and quench of the insulator on the channel with PET-MAD, 10 runs (227 atoms): 833 to 1,449 s each on 16 vCPUs (AMD EPYC).", "r²SCAN relaxation of the stack in our DFT code, 10 runs (227 atoms): 212 to 388 s each on 16 vCPUs (AMD EPYC, Intel Xeon)."]}